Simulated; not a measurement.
{"step": "C2H4* → CH2CH* + H*", "face": "Mo(111)", "about": "Part of a network of reactions for the thermal atomic layer deposition of Mo on itself. The slab was cut from the crystal at rev-vdW-DF2's lattice (a = 3.149 Å), and is 9.7 Å thick, with its lowest 50% of atoms held. In rev-vdW-DF2 its surface energy is 8% above that of the lowest face that was tried, (110). In rev-vdW-DF2's tests of this slab with Cl, CO and an adatom, a finer k-mesh than the energies' moved an energy of adsorption by up to 0.03 eV (1.5%), a wider cell (where the site was the same) by 0.010 eV (0.6%), and more held layers by 0.06 eV (3.7%), where the percentages are of those energies' mean size.", "method": "Plane-wave PAW DFT in our DFT code. rev-vdW-DF2 made the structures and vibrations, from starts that learned potentials proposed, and r²SCAN+rVV10, optB88-vdW and RPBE are single points on those structures. optB88-vdW is close kin to rev-vdW-DF2, so their agreement shows little, and RPBE has no dispersion, so it binds large fragments too weakly. A star marks what is adsorbed. Each fragment is alone in its cell on a clean face, where a film that grows is crowded and rough. Energies are electronic, with no zero-point energy unless they say so. The slab is Mo84, with its lowest 42 atoms held, in a cell of 1.20 nm² by 25 Å, with a dipole correction. Its k-mesh is 2×2 shifted for structures and 3×3 shifted for energies, which are extrapolated from a Gaussian smearing of 0.2 eV. Each energy had a search for lower electronic states. rev-vdW-DF2's also tested for a magnet, and the other methods have spin only where it found one. Wavenumbers are with the slab held still, so by the reduced mass the stretch of a bond to one of its atoms is too low, by up to about half where that atom is much the lighter. Reactants and products are each at their lowest found, and apart, from runs that aren't among those timed here. Free molecules and solids were relaxed in rev-vdW-DF2 too, in cells and meshes of their own, and each method has one cutoff for them and the slab. Atoms count as bonded within 1.22 times the sum of their covalent radii plus 0.1 Å, and hollows of different stacking aren't told apart.", "search": "The learned potential PET-MAD began 18 scans and 40 guesses with the bonds half made, and refined the lowest, which it also tried at 24 other places. Another learned potential climbed from 32 copies of the lowest tops. DFT tried 3 of the lowest paths, and a lower one may exist. Moves between sites and conformers are taken to be faster than the step. One calculator jumped between all these structures, which is the likely cause of any warning on its trajectory's energy.", "known_errors": ["Against 15 barriers of small molecules on Ru, Rh, Ir and NiAl, derived from measurements (three are those of functionals that match molecular beams, one of them RPBE), the mean absolute error was 0.41 eV (46% of the mean size) in rev-vdW-DF2, 0.50 (55%) in r²SCAN+rVV10, 0.35 (39%) in optB88-vdW and 0.16 (18%) in RPBE. On average rev-vdW-DF2 put the 7 from the gas 0.56 eV (77%) too low, the 5 splittings on the surface 0.29 eV (31%) too low and the 3 recombinations 0.28 eV (22%) too high. In rev-vdW-DF2, 29 differences between them of over 0.2 eV (0.87 on average) were 58% off, and 86% had the right sign. So rev-vdW-DF2 missed our pass mark (0.2 eV and 25%, with differences under 50% off and 85% right in sign). RPBE met it. Trends between faces are barely tested. No measured case had a halogen, a precursor or a large ligand, or was on Mo or a silicide.", "A random 162 steps were searched again on PET-MAD alone, about three times as hard and from another seed. In rev-vdW-DF2 its top was over 0.1 eV lower (about 14% of a typical barrier) in 24, and that much higher in 11. Only 10 of the lower ones were converged saddles that lead to the products, and those were at most 0.5 eV lower.", "As a test of the program alone, VASP made r²SCAN+rVV10 single points on the same structures for 1099 steps of smaller fragments without spin. Its barriers differed from our DFT code's by a mean 0.004 eV (0.6% of their mean size), and by at most 0.03."], "outcome": "The top is a saddle that was converged on DFT's forces, with a negative curvature along its mode. DFT relaxations from its two sides gave the structures before and after it. Those could stop at 0.05 eV/Å, so either may be a shelf and no true minimum.", "top_above_the_reactants_eV": {"rev-vdW-DF2": 0.69, "r²SCAN+rVV10": 0.73, "optB88-vdW": 0.74, "RPBE": 0.73, "range": "0.05 eV, 7% of their mean size (0.05 eV without RPBE)"}, "top_above_the_free_molecule_eV": {"rev-vdW-DF2": -0.87, "r²SCAN+rVV10": -1.06, "optB88-vdW": -0.75, "RPBE": -0.07, "range": "0.99 eV, 144% of their mean size (0.31 eV without RPBE)", "signs": "agree"}, "reaction_energy_eV": {"rev-vdW-DF2": -0.08, "r²SCAN+rVV10": -0.12, "optB88-vdW": -0.08, "RPBE": -0.07, "range": "0.05 eV, of values near zero (0.04 eV without RPBE)", "signs": "agree"}, "rates": {"about": "By transition-state theory, at kT/h over the highest in free energy of the top and the two sides, with no tunnelling, diffusion or count of equivalent paths. Where two fragments meet, a constant is per site, and is to be multiplied by both coverages. The adsorbate's atoms vibrate harmonically on a rigid slab, with imaginary modes and those under 50 cm⁻¹ raised to that, which understates the entropy of what is loosely bound.", "°C": [200, 300, 400], "forward": {"rev-vdW-DF2_zero_point_change_to_the_top_eV": -0.14, "rev-vdW-DF2_prefactor_over_the_top_at_300_°C_per_s": "3.8e+12", "log10_rate_constant_per_s": {"rev-vdW-DF2": [6.7, 7.8, 8.5], "r²SCAN+rVV10": [6.2, 7.4, 8.2], "optB88-vdW": [6.2, 7.4, 8.2], "RPBE": [6.3, 7.4, 8.2], "range": [0.5, 0.4, 0.3], "range_without_RPBE": [0.5, 0.4, 0.3]}}, "backward": {"rev-vdW-DF2_zero_point_change_to_the_top_eV": -0.01, "rev-vdW-DF2_prefactor_over_the_top_at_300_°C_per_s": "6.2e+12", "log10_rate_constant_per_s": {"rev-vdW-DF2": [4.7, 6.1, 7.1], "r²SCAN+rVV10": [3.7, 5.3, 6.4], "optB88-vdW": [4.2, 5.7, 6.8], "RPBE": [4.3, 5.8, 6.9], "range": [1.0, 0.8, 0.7], "range_without_RPBE": [1.0, 0.8, 0.7]}}, "from_the_gas": {"about": "Of an ideal gas that is trapped at every collision, and then either leaves or takes this step, on 15 sites a nm².", "collisions_per_site_and_s_at_10_Pa": [15000.0, 14000.0, 13000.0], "log10_chance_per_collision": {"rev-vdW-DF2": [0.0, 0.0, 0.0], "r²SCAN+rVV10": [0.0, 0.0, 0.0], "optB88-vdW": [0.0, 0.0, 0.0], "RPBE": [-1.9, -2.2, -2.3], "range": [1.9, 2.2, 2.3], "range_without_RPBE": [0.0, 0.0, 0.0]}}}, "in_rev-vdW-DF2": {"apart": {"C2H4*": "C to 2 Mo (×2)", "CH2CH*": "C to 2 Mo (×2); H to 1 Mo", "H*": "H to 2 Mo"}, "along_the_path": {"before": {"eV_against_the_top_on_the_structures_mesh": -0.69, "parting_C4–H6_Å": 1.1, "bonded": "C to 2 Mo (×2)"}, "top": {"eV_against_the_top_on_the_structures_mesh": 0.0, "parting_C4–H6_Å": 1.54, "bonded": "C to 2 Mo (×2); H to 2 Mo"}, "after": {"eV_against_the_top_on_the_structures_mesh": -0.39, "parting_C4–H6_Å": 2.41, "bonded": "C to 2 Mo (×2); H to 1 Mo; H to 3 Mo"}}, "at_the_top": {"bonds_to_the_slab_Å": {"C1–Mo(s)": [2.32, 2.36], "C4–Mo(s)": [2.18, 2.25], "H6–Mo(s)": [1.84, 2.07]}, "own_bonds_Å": {"C1–H2": 1.12, "C1–H3": 1.1, "C1–C4": 1.48, "C4–H5": 1.1}, "bader_charge_e": -0.99, "bader_charges_e": {"C1": -0.37, "H2": 0.01, "H3": 0.01, "C4": -0.46, "H5": 0.04, "H6": -0.21}, "work_function_eV": {"clean": 4.27, "with_it": 4.12}, "d_band_centre_of_the_bonded_atoms_when_clean_eV": -0.12, "largest_move_of_a_slab_atom_Å": 0.17, "wavenumbers_cm-1": "725i 151 244 347 393 455 550 627 854 920 1015 1051 1123 1345 1499 2773 2925 2944", "structure_Å": "C1 0.00 0.00 1.60; H2 -0.26 1.08 1.70; H3 0.75 -0.32 2.34; C4 -1.20 -0.85 1.47; H5 -1.41 -1.53 2.32; H6 -0.70 -2.13 0.78; Mo(s) -0.23 -0.96 -0.55; Mo(s) 1.40 1.02 0.06; Mo(s) -2.84 -0.44 0.09; Mo(s) 0.64 -3.52 0.03"}}, "notes": ["No barrier was sought between the gas and its adsorbed state."], "run_times": ["a search for a fragment's poses with the learned potential PET-MAD (90 atoms): 122 s on 16 vCPUs (Intel Xeon).", "a search for a step's saddles with the learned potential PET-MAD (90 atoms): 631 s on 16 vCPUs (AMD EPYC).", "rev-vdW-DF2 search for a saddle and its ends in our DFT code, with the learned potential PET-MAD choosing the steps, 2 runs (90 atoms): 457 to 1,162 s each on 16 vCPUs (AMD EPYC).", "rev-vdW-DF2 relaxation of a slab in our DFT code (84 atoms): 71 s on 16 vCPUs (Intel Xeon).", "rev-vdW-DF2 single point on a slab in our DFT code, with a search for lower electronic states, 3 runs (84 to 90 atoms): 55 to 929 s each on 16 vCPUs (AMD EPYC, Intel Xeon).", "r²SCAN+rVV10 single point on a slab in our DFT code, with a search for lower electronic states, 2 runs (84 to 90 atoms): 183 to 570 s each on 16 vCPUs (AMD EPYC, Intel Xeon).", "optB88-vdW single point on a slab in our DFT code, with a search for lower electronic states, 2 runs (84 to 90 atoms): 81 to 158 s each on 16 vCPUs (Intel Xeon).", "RPBE single point on a slab in our DFT code, with a search for lower electronic states, 2 runs (84 to 90 atoms): 91 to 168 s each on 16 vCPUs (Intel Xeon).", "searches for saddles and their ends with a learned potential, and not DFT (90 atoms): 21 s on one shared H100.", "rev-vdW-DF2 force constants of an adsorbate by finite differences in our DFT code (90 atoms): 1,062 s on 16 vCPUs (AMD EPYC)."]}